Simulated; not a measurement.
{"step": "Cu(Cp)* → Cu* + (Cp)*", "abbreviations": {"Cp": "cyclopentadienyl, C5H5"}, "face": "η₂-CuAl(001)", "about": "Part of a network of reactions for the thermal atomic layer deposition of CuAl on itself. The slab was cut from the crystal at rev-vdW-DF2's lattice (a = 12.064, b = 4.085, c = 6.914 Å), and is 11.3 Å thick, with its lowest 70% of atoms held and Al and Cu outermost. That cell is monoclinic, with β = 124.9°. In rev-vdW-DF2 it had the lowest surface energy of 43 endings of 6 low-index faces that aren't polar, each in its smallest cell, at chemical potentials midway between those of the film's equilibria with its two neighbouring solids. In rev-vdW-DF2's tests of this slab with Cl, CO and an adatom, a finer k-mesh than the energies' moved an energy of adsorption by up to 0.02 eV (1.6%), a wider cell (where the site was the same) by 0.01 eV (1.1%), and more held layers by 0.05 eV (3.6%), where the percentages are of those energies' mean size. The film is taken to be this form of the crystal, though it may grow in another, or be amorphous.", "method": "Plane-wave PAW DFT in our DFT code. rev-vdW-DF2 made the structures and vibrations, from starts that learned potentials proposed, and r²SCAN+rVV10, optB88-vdW and RPBE are single points on those structures. optB88-vdW is close kin to rev-vdW-DF2, so their agreement shows little, and RPBE has no dispersion, so it binds large fragments too weakly. A star marks what is adsorbed. Each fragment is alone in its cell on a clean face, where a film that grows is crowded and rough. Energies are electronic, with no zero-point energy unless they say so. The slab is Al60Cu55, with its lowest 80 atoms held, in a cell of 1.23 nm² by 27.5 Å, with a dipole correction. Its k-mesh is 2×2 shifted for structures and 3×3 shifted for energies, which are extrapolated from a Gaussian smearing of 0.2 eV. Each energy had a search for lower electronic states. rev-vdW-DF2's also tested for a magnet, and the other methods have spin only where it found one. Wavenumbers are with the slab held still, so by the reduced mass the stretch of a bond to one of its atoms is too low, by up to about half where that atom is much the lighter. Reactants and products are each at their lowest found, and apart, from runs that aren't among those timed here. Atoms count as bonded within 1.22 times the sum of their covalent radii plus 0.1 Å, and hollows of different stacking aren't told apart.", "search": "The learned potential PET-MAD began 32 scans, and refined the lowest, which it also tried at 24 other places. Another learned potential climbed from 32 copies of the lowest tops. DFT tried 4 of the lowest paths, and a lower one may exist. Moves between sites and conformers are taken to be faster than the step. One calculator jumped between all these structures, which is the likely cause of any warning on its trajectory's energy.", "known_errors": ["Against 15 barriers of small molecules on Ru, Rh, Ir and NiAl, derived from measurements (three are those of functionals that match molecular beams, one of them RPBE), the mean absolute error was 0.41 eV (46% of the mean size) in rev-vdW-DF2, 0.50 (55%) in r²SCAN+rVV10, 0.35 (39%) in optB88-vdW and 0.16 (18%) in RPBE. On average rev-vdW-DF2 put the 7 from the gas 0.56 eV (77%) too low, the 5 splittings on the surface 0.29 eV (31%) too low and the 3 recombinations 0.28 eV (22%) too high. In rev-vdW-DF2, 29 differences between them of over 0.2 eV (0.87 on average) were 58% off, and 86% had the right sign. So rev-vdW-DF2 missed our pass mark (0.2 eV and 25%, with differences under 50% off and 85% right in sign). RPBE met it. Trends between faces are barely tested. No measured case had a halogen, a precursor or a large ligand, or was on Mo or a silicide.", "In all 26 whole reactions that were checked against tabulated enthalpies (of metal halides, carbonyls and RuO₄), all four methods put the way from the gaseous precursor to the film too far uphill, by a mean 1.6 to 1.9 eV a molecule (47% to 57% of the mean size). Their spread doesn't show this error, and how it's shared among the steps is unknown.", "A random 162 steps were searched again on PET-MAD alone, about three times as hard and from another seed. In rev-vdW-DF2 its top was over 0.1 eV lower (about 14% of a typical barrier) in 24, and that much higher in 11. Only 10 of the lower ones were converged saddles that lead to the products, and those were at most 0.5 eV lower.", "As a test of the program alone, VASP made r²SCAN+rVV10 single points on the same structures for 1099 steps of smaller fragments without spin. Its barriers differed from our DFT code's by a mean 0.004 eV (0.6% of their mean size), and by at most 0.03."], "outcome": "The top is a saddle that was converged on DFT's forces, with a negative curvature along its mode. DFT relaxations from its two sides gave the structures before and after it. Those could stop at 0.05 eV/Å, so either may be a shelf and no true minimum.", "top_above_the_reactants_eV": {"rev-vdW-DF2": 0.45, "r²SCAN+rVV10": 0.76, "optB88-vdW": 0.34, "RPBE": 0.64, "range": "0.42 eV, 77% of their mean size (0.42 eV without RPBE)"}, "reaction_energy_eV": {"rev-vdW-DF2": 0.07, "r²SCAN+rVV10": 0.45, "optB88-vdW": -0.06, "RPBE": 0.24, "range": "0.51 eV, 249% of their mean size (0.51 eV without RPBE)", "signs": "differ"}, "rates": {"about": "By transition-state theory, at kT/h over the highest in free energy of the top and the two sides, with no tunnelling, diffusion or count of equivalent paths. Where two fragments meet, a constant is per site, and is to be multiplied by both coverages. The adsorbate's atoms vibrate harmonically on a rigid slab, with imaginary modes and those under 50 cm⁻¹ raised to that, which understates the entropy of what is loosely bound.", "°C": [200, 300, 400], "forward": {"rev-vdW-DF2_zero_point_change_to_the_top_eV": -0.04, "rev-vdW-DF2_prefactor_over_the_top_at_300_°C_per_s": "7.7e+11", "log10_rate_constant_per_s": {"rev-vdW-DF2": [7.4, 8.2, 8.8], "r²SCAN+rVV10": [4.2, 5.5, 6.5], "optB88-vdW": [8.6, 9.2, 9.6], "RPBE": [5.5, 6.6, 7.4], "range": [4.4, 3.7, 3.1], "range_without_RPBE": [4.4, 3.7, 3.1]}}, "backward": {"rev-vdW-DF2_zero_point_change_to_the_top_eV": -0.02, "rev-vdW-DF2_prefactor_over_the_top_at_300_°C_per_s": "2.3e+12", "log10_rate_constant_per_s": {"rev-vdW-DF2": [8.5, 9.2, 9.7], "r²SCAN+rVV10": [9.3, 9.9, 10.2], "optB88-vdW": [8.3, 9.0, 9.5], "RPBE": [8.4, 9.1, 9.6], "range": [1.0, 0.9, 0.7], "range_without_RPBE": [1.0, 0.9, 0.7]}}}, "in_rev-vdW-DF2": {"apart": {"Cu(Cp)*": "Cu to 3 Al and 2 Cu", "Cu*": "Cu to 3 Al and 2 Cu", "(Cp)*": "C to 1 Al"}, "along_the_path": {"before": {"eV_against_the_top_on_the_structures_mesh": -0.35, "parting_Cu1–C8_Å": 2.08, "bonded": "Cu to 3 Al and 2 Cu; C to 1 Al"}, "top": {"eV_against_the_top_on_the_structures_mesh": 0.0, "parting_Cu1–C8_Å": 2.72, "bonded": "Cu to 3 Al and 2 Cu; C to 1 Al"}, "after": {"eV_against_the_top_on_the_structures_mesh": -0.32, "parting_Cu1–C8_Å": 4.17, "bonded": "Cu to 3 Al and 2 Cu; C to 1 Al (×2)"}}, "at_the_top": {"bonds_to_the_slab_Å": {"Cu1–Al(s)": [2.47, 2.47, 2.48], "Cu1–Cu(s)": [2.47, 2.57], "C2–Al(s)": [2.22]}, "own_bonds_Å": {"C2–C4": 1.45, "C4–C6": 1.38, "C6–C8": 1.45, "C2–C10": 1.44, "C8–C10": 1.4}, "bader_charge_e": -1.33, "bader_charges_e": {"Cu1": -0.67, "C2": -0.43, "C4": -0.07, "C6": -0.08, "C8": -0.17, "C10": -0.06}, "work_function_eV": {"clean": 4.09, "with_it": 4.1}, "d_band_centre_of_the_bonded_atoms_when_clean_eV": -3.59, "largest_move_of_a_slab_atom_Å": 0.48, "wavenumbers_cm-1": "53i 65 83 114 121 128 148 159 224 575 594 692 718 742 808 810 848 854 965 988 1028 1042 1093 1225 1309 1341 1390 1447 3021 3043 3087 3122 3125", "structure_Å": "Cu1 0.00 0.00 1.15; C2 -2.57 3.38 2.37; H3 -2.59 4.44 2.63; C4 -3.71 2.50 2.56; H5 -4.75 2.83 2.57; C6 -3.25 1.22 2.76; H7 -3.87 0.33 2.93; C8 -1.80 1.24 2.76; H9 -1.16 0.43 3.12; C10 -1.40 2.57 2.59; H11 -0.38 2.94 2.63; Cu(s) -0.05 -0.14 -1.32; Al(s) 1.20 1.87 0.04; Cu(s) -1.15 -1.99 -0.01; Al(s) 1.38 -1.79 0.16; Al(s) -2.22 0.31 0.11; Al(s) -2.37 3.88 0.22"}}, "run_times": ["a search for a fragment's poses with the learned potential PET-MAD (126 atoms): 1,090 s on 16 vCPUs (AMD EPYC).", "a search for a step's saddles with the learned potential PET-MAD (126 atoms): 2,348 s on 16 vCPUs (AMD EPYC).", "rev-vdW-DF2 search for a saddle and its ends in our DFT code, with the learned potential PET-MAD choosing the steps, 2 runs (126 atoms): 854 to 1,685 s each on 16 vCPUs (AMD EPYC, Intel Xeon).", "rev-vdW-DF2 relaxation of a slab in our DFT code (115 atoms): 109 s on 16 vCPUs (Intel Xeon).", "rev-vdW-DF2 single point on a slab in our DFT code, with a search for lower electronic states, 3 runs (115 to 126 atoms): 61 to 696 s each on 16 vCPUs (AMD EPYC, Intel Xeon).", "r²SCAN+rVV10 single point on a slab in our DFT code, with a search for lower electronic states, 2 runs (115 to 126 atoms): 171 to 248 s each on 16 vCPUs (AMD EPYC).", "optB88-vdW single point on a slab in our DFT code, with a search for lower electronic states, 2 runs (115 to 126 atoms): 98 to 266 s each on 16 vCPUs (AMD EPYC, Intel Xeon).", "RPBE single point on a slab in our DFT code, with a search for lower electronic states, 2 runs (115 to 126 atoms): 43 to 127 s each on 16 vCPUs (AMD EPYC, Intel Xeon).", "searches for saddles and their ends with a learned potential, and not DFT (126 atoms): 33 s on one shared H100.", "rev-vdW-DF2 force constants of an adsorbate by finite differences in our DFT code, 2 runs (126 atoms): 773 to 2,206 s each on 16 vCPUs (AMD EPYC, Intel Xeon)."]}